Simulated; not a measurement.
{"formula": "Ca3Ir3Zn", "space_group": "Cmcm", "property": "relaxed structure and formation energy", "method": {"name": "r²SCAN", "program": "dft", "known_error": "On alloys and other crystals with few anions or none in our tests, it missed measured formation enthalpies by 0.05 eV per atom and volumes by 1.5% on average. Its competing phases and elements may have used any of our builds. Put on one zero, their energies agreed within 0.13 meV per atom in nine of ten, but about one magnetic run in fifty ended in another state."}, "notes": ["The values with spin–orbit coupling rest on a further run, with no atom moved. All the others leave it out.", "The hull is built from a list of measured and predicted phases of these elements, in the same method. Most of those were relaxed by a learned potential and then loosely by DFT, which in a few left the potential's cell as it was.", "In our tests the cohesive energies of 22 transition metals missed by 0.4 eV per atom on average, and a compound carries its elements' errors in proportion.", "The states at the Fermi level are averaged over about 0.1 eV.", "A label such as Ca1 counts that element's sites, in the structure's order.", "The formation energy is relative to fcc Ca, fcc Ir and hcp Zn.", "Our list of phases has no other structure of this formula, so none was compared."], "caution": "Some of these results are doubtful; see the notes after them.", "structure": {"cell": {"a": 4.354, "b": 10.401, "c": 13.251}, "sites": [["Ca", "4c", 0, 0.0132, 0.25], ["Ca", "8f", 0, 0.2763, 0.6069], ["Ir", "4c", 0, 0.321, 0.25], ["Ir", "8f", 0, 0.4343, 0.0868], ["Zn", "4a", 0, 0, 0]], "relaxed_in": "r²SCAN", "before_relaxation": {"source": "a calculated one from the Alexandria database", "space_group": "Cmcm", "cell": {"a": 4.385, "b": 10.453, "c": 13.353}, "sites": [["Ca", "4c", 0, 0.0111, 0.25], ["Ca", "8f", 0, 0.278, 0.6069], ["Ir", "4c", 0, 0.3165, 0.25], ["Ir", "8f", 0, 0.4332, 0.0874], ["Zn", "4a", 0, 0, 0]]}}, "values": {"formation_energy_eV_per_atom": -0.49, "energy_above_hull_meV_per_atom": 22, "cohesive_energy_eV_per_atom": 4.65, "band_gap_eV": 0.0, "states_at_fermi_level_per_eV_per_atom": 0.46, "unenhanced_sommerfeld_coefficient_mJ_per_K2_per_mol_of_atoms": 1.08, "density_g_per_cm3": 8.44, "volume_Å3_per_atom": 21.43, "magnetic_order": "none", "list_of_orders": [{"order": "parallel spins", "energy_meV_per_magnetic_atom": -1.7}, {"order": "no moments", "energy_meV_per_magnetic_atom": 0}], "formation_energy_with_spin_orbit_eV_per_atom": -0.484, "band_gap_with_spin_orbit_eV": 0.0, "states_at_fermi_level_with_spin_orbit_per_eV_per_atom": 0.51, "dimensions_of_bonding": 3, "is_polar": false, "nearest_neighbours_Å": {"Ir–Ir": 2.46, "Ir–Zn": 2.56, "Ca–Ir": 2.96}, "neighbours": {"Ca1": "7 Ir (2 at 2.96, 4 at 3.18 and 1 at 3.20 Å), 2 Zn at 3.32 Å and 6 Ca (2 at 3.56 and 4 at 3.62 Å)", "Ca2": "6 Ir at 3.02 to 3.10 Å, 3 Zn (1 at 3.20 and 2 at 3.49 Å) and 6 Ca (1 at 3.56, 4 at 3.62 and 1 at 3.79 Å)", "Ir1": "2 Ir at 2.46 Å (123° apart) and 7 Ca (2 at 2.96, 4 at 3.06 and 1 at 3.20 Å)", "Ir2": "2 Ir at 2.46 and 2.68 Å, 2 Zn at 2.56 Å and 6 Ca at 3.02 to 3.18 Å", "Zn": "4 Ir at 2.56 Å and 8 Ca (2 at 3.20, 2 at 3.32 and 4 at 3.49 Å) [distorted icosahedron]"}, "lowest_mixture_of_other_formulas": [{"formula": "Ca2Ir3Zn", "space_group": "Pmna", "share_of_atoms": 0.696, "formation_energy_eV_per_atom": -0.571, "structure_is_from": "our own calculations"}, {"formula": "Ca3Ir", "space_group": "Pnma", "share_of_atoms": 0.214, "formation_energy_eV_per_atom": -0.327, "structure_is_from": "Alexandria"}, {"formula": "Ca4Ir3Zn3", "space_group": "Cm", "share_of_atoms": 0.089, "formation_energy_eV_per_atom": -0.494, "structure_is_from": "our own calculations"}], "energy_above_that_mixture_meV_per_atom": 22}, "notes_on_the_results": {"notes": ["DFT reaches this structure both by itself and after a learned potential has taken the relaxation's first steps. No distortion of lower symmetry was looked for, except any that an order of spins or orbitals brings, so the crystal may be unstable against one.", "This is the lowest state found from eight collinear starts. The list's distances and energies, per Ir, are from rougher runs with fewer k-points, on the structure relaxed from parallel spins. With the two compared states relaxed and with the full k-points, the lowest of them loses its moments."]}, "run_times": {"relaxation_and_ground_state": ["The learned potential PET-MAD, first guess at the structure, which DFT may not use (14 atoms): 11 s on 4 vCPUs (AMD EPYC).", "r²SCAN single point, 4 runs (14 atoms): from 16 s (120 k-points, light settings) to 29 s (40 k-points, spin-polarised) on 4 vCPUs (AMD EPYC), summing to 89 s.", "r²SCAN single point, 13 runs: from 11 s (14 atoms, 120 k-points, spin-polarised, light settings) to 42 s (14 atoms, 324 k-points, spin-polarised) on 16 vCPUs (AMD EPYC), summing to 5.1 min.", "r²SCAN relaxation, 3 runs (14 atoms): from 19 s (180 k-points, 7 steps) to 40 s (180 k-points, spin-polarised, 4 steps) on 16 vCPUs (AMD EPYC), summing to 91 s.", "r²SCAN relaxation (14 atoms, 48 k-points, 6 steps): 27 s on 4 vCPUs (AMD EPYC).", "r²SCAN single point with band energies (14 atoms, 180 k-points, bands at 147 k-points): 26 s on 16 vCPUs (AMD EPYC).", "r²SCAN single point with density of states (14 atoms, 96 k-points, 768-point k-mesh for the density of states): 19 s on 16 vCPUs (AMD EPYC).", "r²SCAN+SOC single point with density of states (14 atoms, 96 k-points, 768-point k-mesh for the density of states): 64 s on 16 vCPUs (AMD EPYC).", "Together these used 2.4 vCPU-hours."]}}